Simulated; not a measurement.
{"material": "amorphous SiO₂/largely crystalline HfO₂ with an oxide layer of 75% Mg and 25% Ca", "family": "dipole layers between amorphous silica and largely crystalline hafnia", "design": {"dopant": "Mg", "codopant": "Ca", "share": 25}, "added_cations_1e14_per_cm2": {"Ca": 1.81, "Mg": 5.44}, "method": "Learned potentials made this structure. NEP89 quenched the two films, and PET-MAD relaxed them, and then, with every mass set to 25 u, melted the middle of the stack at 5000 K, held it at 3200 K for 4.5 ps, cooled it to 1400 K in 9 ps and then to 100 K, and relaxed it. r²SCAN at 500 eV (PAW, Γ point, dipole correction) then relaxed it for up to 12 steps, towards 0.12 eV/Å. Atoms tagged 0 stayed where the potentials put them, and those tagged 2 moved as one body. The undoped stacks' and crystalline oxides' values were calculated beforehand in the DFT code, with the same PAW files. A threshold shift is the vacuum step of a blank, which is the same stack with a layer of HfO₂, less this stack's.", "check_against_measurements": "This method missed its check: for six elements, differences between mean shifts were 0.32 V off, where 0.25 was allowed and predicting no change gives 0.44. That supports a large change's direction, and not its size. The other quantities are unchecked. No measured shift was compared for Ca.", "limits": "There is no silicon channel, gate metal or fixed charge, and the layer was put at the interface by hand. The potentials have no explicit long-range electrostatics. PET-MAD's energies favour large dipoles more than r²SCAN's do, so it probably exaggerates differences between layers. The slab's free faces can set its gap. The melt's height is fixed by an assumed volume for each oxide, which the added thickness mostly repeats.", "note": "This is one small glass. Its step scatters from glass to glass by 0.6 to 1.2 V, depending on the layer, so only the mean of many is a prediction. A state's shares are as the DFT code divides it among the atoms, and another division would give other shares.", "zero_of_the_shifts": "The blank only adds HfO₂ to HfO₂, which should shift nothing, yet its vacuum step lies 0.26 ± 0.05 V from that of the stack with no layer, for an unknown cause. So the zero of these shifts is unsure by about that much, and those from the blank were mostly more negative than the measured ones.", "threshold_shift_of_all_cells_V": {"mean": -0.391, "standard_error": 0.074, "cells": 128, "mean_from_the_stack_with_no_layer": -0.126}, "r2SCAN": {"vacuum_step_hafnia_less_silica_eV": -1.209, "slab_gap_eV": 4.19, "highest_filled_state_shares": {"O": 0.95, "Si": 0.01, "Hf": 0.03, "Mg": 0.01, "Ca": 0.0}, "lowest_empty_state_shares": {"O": 0.45, "Si": 0.0, "Hf": 0.55, "Mg": 0.0, "Ca": 0.0}, "threshold_shift_V": -0.687, "largest_force_left_eV_per_angstrom": 0.092, "dopants": {"Ca": {"effective_coordination_number": 4.83, "oxygen_bond_angstrom": 2.365, "share_of_its_oxygens_on_Si": 0.75, "share_of_its_oxygens_on_Hf": 0.5}, "Mg": {"effective_coordination_number": 4.07, "oxygen_bond_angstrom": 2.005, "share_of_its_oxygens_on_Si": 0.5, "share_of_its_oxygens_on_Hf": 0.6}}, "Si_O_Si_bridges": 40, "oxygens_on_one_Si": 16, "O_O_bonds": 0}, "structure_from_the_learned_potentials": {"cell_angstrom": [10.5, 10.5, 28.0], "elements": "O O O O Si Si O Si Si Si Si O O Si O O O O Si O O O Si O O O Si Si O Si Si Si Si O O O O Si O O O Si O Si O O O O Si O O O O O O Si Si O Si O O O O O Si O O O O Si O O Hf O O O O O O O O O O O O O O Hf O Hf O Hf O O Hf O O O O O Hf Hf O Hf O O O O O Hf O Hf Hf Hf O Hf O Hf O Hf O O O O O O Hf Hf Hf O Hf O O O Hf Hf Hf O O O O Hf Hf O O Mg O O Mg Mg O Mg Ca Mg O Mg O O O Ca", "tags": "1110011010111111010010010010010001010111011110111000001101001110101001011121111211222112221122121211212122222221122212121212111222121121211211121111111111111111", "positions_angstrom": [[1.729, 3.648, 10.941], [2.206, 8.745, 11.207], [3.863, 4.655, 15.12], [1.158, 9.436, 7.176], [10.282, 9.322, 7.982], [10.341, 7.276, 16.002], [5.275, 0.299, 12.831], [3.871, 9.848, 6.49], [1.615, 2.756, 12.338], [7.702, 5.45, 6.441], [3.544, 0.338, 9.321], [4.021, 6.898, 10.654], [1.418, 6.182, 10.841], [9.772, 8.974, 12.606], [8.837, 8.134, 11.518], [1.947, 3.758, 13.638], [6.388, 6.367, 6.242], [2.462, 1.453, 12.359], [8.786, 3.986, 8.834], [4.925, 8.612, 6.32], [10.258, 4.552, 9.336], [4.45, 1.598, 8.811], [5.206, 7.167, 7.003], [6.488, 1.267, 10.604], [5.641, 7.363, 8.568], [8.546, 9.056, 5.402], [7.265, 7.726, 11.621], [4.771, 2.083, 7.298], [7.656, 3.997, 5.707], [1.277, 4.802, 9.895], [1.164, 9.407, 5.564], [3.706, 4.853, 7.898], [9.131, 0.048, 5.805], [4.849, 4.965, 9.097], [3.899, 6.18, 6.963], [8.01, 3.412, 10.11], [9.299, 10.493, 7.435], [2.751, 3.472, 15.087], [6.092, 3.733, 11.888], [7.044, 7.071, 13.074], [9.624, 7.906, 7.521], [1.102, 9.835, 10.613], [7.327, 0.426, 16.453], [7.062, 2.676, 11.227], [4.332, 10.246, 10.6], [0.422, 7.996, 5.156], [1.997, 0.477, 9.857], [6.669, 6.478, 10.696], [5.309, 6.376, 9.8], [3.931, 3.467, 7.066], [6.352, 2.299, 7.166], [4.395, 0.877, 6.255], [0.125, 0.099, 5.098], [2.744, 9.601, 5.305], [8.88, 4.393, 13.405], [9.131, 2.776, 13.284], [9.46, 7.758, 5.886], [0.116, 10.175, 11.845], [7.792, 2.586, 6.512], [8.871, 6.288, 5.666], [1.2, 6.63, 15.336], [1.733, 3.622, 16.337], [0.261, 7.937, 13.264], [8.246, 1.367, 5.523], [5.787, 0.022, 11.348], [8.867, 2.793, 7.724], [9.016, 2.165, 14.795], [2.251, 5.004, 8.597], [7.91, 5.144, 8.047], [2.63, 7.158, 11.433], [3.472, 9.816, 8.078], [0.084, 9.233, 9.53], [5.753, 8.83, 16.883], [0.601, 0.837, 15.444], [1.468, 9.535, 22.899], [9.125, 6.559, 15.218], [6.515, 9.092, 11.207], [8.535, 6.04, 19.29], [6.243, 9.086, 15.065], [6.71, 6.037, 22.902], [5.781, 9.966, 18.646], [9.798, 8.822, 16.155], [1.782, 7.785, 21.082], [9.526, 9.54, 22.849], [9.522, 6.044, 22.856], [0.022, 2.534, 12.526], [3.3, 2.555, 19.307], [5.563, 0.787, 22.47], [4.313, 4.294, 20.889], [8.155, 6.041, 21.38], [8.274, 9.679, 19.308], [8.992, 7.907, 18.634], [4.313, 0.788, 20.884], [7.038, 4.289, 21.086], [0.353, 0.807, 18.979], [7.037, 0.789, 21.086], [3.372, 1.94, 15.133], [4.269, 6.047, 22.847], [0.05, 6.941, 17.618], [4.323, 10.474, 16.687], [5.567, 4.289, 22.473], [7.363, 0.76, 18.405], [7.037, 7.789, 21.088], [5.273, 3.753, 19.05], [1.786, 0.787, 21.082], [9.565, 0.789, 20.896], [9.524, 2.539, 22.85], [6.712, 9.539, 22.902], [1.783, 4.291, 21.076], [2.901, 9.537, 21.366], [4.27, 9.54, 22.839], [4.019, 0.646, 18.664], [2.918, 7.565, 14.948], [0.32, 0.787, 22.477], [9.564, 4.291, 20.897], [5.562, 7.788, 22.474], [2.001, 0.792, 17.822], [0.321, 4.288, 22.477], [0.354, 2.964, 18.771], [0.318, 7.786, 22.48], [0.307, 9.217, 18.958], [1.467, 6.034, 22.9], [3.052, 9.422, 19.291], [1.467, 2.541, 22.893], [9.502, 0.957, 17.563], [5.644, 1.955, 18.34], [9.205, 0.176, 15.524], [2.903, 6.039, 21.368], [8.153, 9.539, 21.378], [4.27, 2.54, 22.838], [9.098, 4.153, 18.716], [6.711, 2.538, 22.897], [6.592, 4.683, 17.891], [2.24, 8.619, 16.662], [8.155, 2.538, 21.376], [1.851, 7.944, 18.559], [2.902, 2.54, 21.364], [7.406, 7.843, 17.393], [8.028, 2.562, 19.286], [9.565, 7.786, 20.896], [2.354, 6.114, 19.171], [5.298, 5.307, 16.367], [2.424, 0.183, 15.856], [4.312, 7.787, 20.886], [6.595, 4.939, 14.965], [6.809, 5.098, 13.012], [8.005, 2.041, 12.413], [2.966, 9.446, 14.288], [0.084, 2.61, 16.461], [2.156, 4.077, 18.329], [8.803, 9.647, 13.765], [3.362, 10.331, 12.552], [0.382, 5.777, 13.28], [7.782, 7.966, 14.635], [4.547, 7.206, 16.259], [8.444, 4.744, 15.337], [4.053, 4.505, 17.778], [2.846, 6.871, 13.01], [9.356, 4.077, 16.828], [5.619, 0.879, 14.89]]}, "structure_after_r2SCAN": {"cell_angstrom": [10.5, 10.5, 28.0], "elements": "O O O O Si Si O Si Si Si Si O O Si O O O O Si O O O Si O O O Si Si O Si Si Si Si O O O O Si O O O Si O Si O O O O Si O O O O O O Si Si O Si O O O O O Si O O O O Si O O Hf O O O O O O O O O O O O O O Hf O Hf O Hf O O Hf O O O O O Hf Hf O Hf O O O O O Hf O Hf Hf Hf O Hf O Hf O Hf O O O O O O Hf Hf Hf O Hf O O O Hf Hf Hf O O O O Hf Hf O O Mg O O Mg Mg O Mg Ca Mg O Mg O O O Ca", "tags": "1110011010111111010010010010010001010111011110111000001101001110101001011121111211222112221122121211212122222221122212121212111222121121211211121111111111111111", "positions_angstrom": [[1.748, 3.624, 10.879], [2.195, 8.758, 11.155], [3.748, 4.939, 15.016], [1.158, 9.436, 7.176], [10.282, 9.322, 7.982], [10.419, 7.311, 16.032], [5.265, 0.392, 12.831], [3.871, 9.848, 6.49], [1.595, 2.776, 12.29], [7.702, 5.45, 6.441], [3.534, 0.348, 9.314], [3.997, 6.908, 10.621], [1.417, 6.173, 10.845], [9.764, 9.013, 12.556], [8.762, 8.223, 11.496], [1.938, 3.809, 13.56], [6.388, 6.367, 6.242], [2.408, 1.454, 12.362], [8.786, 3.986, 8.834], [4.925, 8.612, 6.32], [10.253, 4.565, 9.328], [4.45, 1.598, 8.811], [5.206, 7.167, 7.003], [6.535, 1.254, 10.614], [5.641, 7.363, 8.568], [8.546, 9.056, 5.402], [7.221, 7.736, 11.654], [4.771, 2.083, 7.298], [7.656, 3.997, 5.707], [1.273, 4.807, 9.884], [1.164, 9.407, 5.564], [3.706, 4.853, 7.898], [9.131, 0.048, 5.805], [4.853, 4.966, 9.089], [3.899, 6.18, 6.963], [8.035, 3.409, 10.125], [9.299, 10.493, 7.435], [2.763, 3.627, 15.009], [6.054, 3.753, 11.826], [7.066, 7.064, 13.116], [9.624, 7.906, 7.521], [1.099, 9.855, 10.59], [7.462, 0.526, 16.467], [7.054, 2.689, 11.225], [4.314, 10.291, 10.612], [0.422, 7.996, 5.156], [1.984, 0.499, 9.826], [6.635, 6.487, 10.728], [5.294, 6.379, 9.799], [3.931, 3.467, 7.066], [6.352, 2.299, 7.166], [4.395, 0.877, 6.255], [0.125, 0.099, 5.098], [2.744, 9.601, 5.305], [8.907, 4.443, 13.431], [9.15, 2.83, 13.284], [9.46, 7.758, 5.886], [0.107, 10.215, 11.809], [7.792, 2.586, 6.512], [8.871, 6.288, 5.666], [1.262, 6.745, 15.303], [1.716, 3.732, 16.239], [0.232, 7.934, 13.158], [8.246, 1.367, 5.523], [5.771, 0.049, 11.362], [8.867, 2.793, 7.724], [9.132, 2.193, 14.785], [2.251, 5.004, 8.597], [7.91, 5.144, 8.047], [2.616, 7.181, 11.414], [3.472, 9.816, 8.078], [0.082, 9.225, 9.526], [5.902, 8.977, 16.843], [0.721, 0.859, 15.429], [1.641, 9.662, 22.887], [9.175, 6.607, 15.27], [6.404, 9.072, 11.282], [8.676, 6.154, 19.272], [6.383, 9.227, 15.024], [6.884, 6.164, 22.889], [5.926, 10.106, 18.625], [9.922, 8.869, 16.18], [1.956, 7.912, 21.07], [9.699, 9.667, 22.837], [9.696, 6.171, 22.844], [-0.009, 2.593, 12.441], [3.427, 2.67, 19.295], [5.736, 0.914, 22.458], [4.486, 4.421, 20.877], [8.328, 6.167, 21.367], [8.433, 9.81, 19.299], [9.129, 8.025, 18.622], [4.486, 0.914, 20.872], [7.212, 4.416, 21.074], [0.522, 0.893, 18.955], [7.211, 0.915, 21.073], [3.456, 2.123, 15.102], [4.442, 6.174, 22.835], [0.187, 6.987, 17.638], [4.489, 10.65, 16.638], [5.74, 4.416, 22.461], [7.52, 0.896, 18.411], [7.21, 7.916, 21.076], [5.318, 3.907, 18.979], [1.959, 0.914, 21.07], [9.738, 0.916, 20.883], [9.698, 2.665, 22.838], [6.885, 9.666, 22.889], [1.957, 4.418, 21.064], [3.074, 9.663, 21.353], [4.443, 9.667, 22.826], [4.18, 0.772, 18.635], [3.019, 7.608, 14.938], [0.494, 0.914, 22.464], [9.737, 4.418, 20.884], [5.736, 7.915, 22.462], [2.158, 0.908, 17.781], [0.494, 4.414, 22.465], [0.531, 3.075, 18.76], [0.491, 7.913, 22.468], [0.458, 9.325, 18.929], [1.64, 6.16, 22.888], [3.206, 9.552, 19.272], [1.641, 2.668, 22.881], [9.672, 1.061, 17.542], [5.819, 2.104, 18.384], [9.331, 0.204, 15.53], [3.077, 6.165, 21.356], [8.326, 9.666, 21.366], [4.443, 2.666, 22.826], [9.332, 4.269, 18.73], [6.885, 2.665, 22.885], [6.541, 4.949, 17.862], [2.421, 8.698, 16.664], [8.328, 2.665, 21.364], [2.022, 8.056, 18.548], [3.075, 2.667, 21.351], [7.555, 8.013, 17.372], [8.227, 2.707, 19.266], [9.739, 7.912, 20.883], [2.59, 6.232, 19.138], [5.297, 5.388, 16.284], [2.581, 0.306, 15.81], [4.486, 7.914, 20.874], [6.567, 4.769, 14.938], [6.794, 5.077, 12.998], [7.95, 2.117, 12.488], [3.045, 9.496, 14.283], [0.11, 2.665, 16.383], [2.247, 4.104, 18.23], [8.876, 9.694, 13.775], [3.373, 10.381, 12.558], [0.421, 5.809, 13.301], [7.868, 8.036, 14.618], [4.72, 7.326, 16.182], [8.435, 4.802, 15.362], [4.087, 4.421, 17.574], [2.857, 6.948, 12.988], [9.384, 4.118, 16.827], [5.819, 1.038, 14.826]]}, "run_times": ["melt and quench of 2 cells with the learned potential PET-MAD, 64 runs (160 atoms): 2,763 to 6,867 s each on 4 vCPUs (AMD EPYC).", "r²SCAN relaxation, 128 runs (160 atoms): 96 to 1,149 s each on 16 vCPUs (AMD EPYC, Intel Xeon).", "HSE06 single point, 4 runs (160 atoms): 396 to 776 s each on 16 vCPUs (AMD EPYC, Intel Xeon)."]}